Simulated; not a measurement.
{"series": "A free film of tetragonal (P4₂/nmc) Hf0.5Zr0.5O2 with (001) faces, 6 layers of cations thick, at its crystal's own lattice, with n × (O added as a peroxide) on each face of the cell", "what_changes": "the number n", "about": "These values are gathered from the members' own records, and the series may have further members that aren't given here. A pair of members is compared in the methods that have both. The methods disagree on it if two put it in opposite orders, each by more than any stated margin, and it's otherwise too close to tell if one is within that margin. Signs are counted likewise. A percentage is null where the mean size is within the margin. Agreement between methods doesn't show that they're right.", "quantities": [{"quantity": "the mean surface energy of its two faces, against free O2 at 0 K, in J/m²", "methods_and_checks": ["Single points, in VASP unless another code is named, on r²SCAN+rVV10 structures that the learned potential PET-MAD searched, at 0 K with static nuclei. One-shot HSE06 is HSE06's energy and levels on r²SCAN+rVV10's orbitals, without self-consistency. It hasn't been checked against measurements. A search with twice the effort, from another seed, found a lower form, by over 0.02 J/m², in 3 of 34 films with an ending or moved ions that keep their phase. The largest gain was 0.09 J/m², or 8% of their mean surface energy. The records give the forms so found, but a film with no such start may have missed as much."], "members": [{"member": "n = 1", "note": "A film that we count as having left this phase is 0.05 J/m² lower in r²SCAN+rVV10. The bare film that its change counts from is only metastable, 0.13 J/m² over one that has left the phase, in r²SCAN+rVV10.", "r²SCAN+rVV10": 1.658, "r²SCAN": 1.465, "PBEsol": 1.334, "LDA": 1.439, "one-shot HSE06": 1.451, "HSE06": 1.447}, {"member": "n = 2", "note": "A film that we count as having left this phase is 0.04 J/m² lower in r²SCAN+rVV10. The bare film that its change counts from is only metastable, 0.13 J/m² over one that has left the phase, in r²SCAN+rVV10.", "r²SCAN+rVV10": 2.072, "r²SCAN": 1.933, "PBEsol": 1.675, "LDA": 1.598, "one-shot HSE06": 1.95, "HSE06": 1.941}], "agreement": {"margin": 0.02, "all methods": {"on_each_member's_sign": {"agree": 2, "disagree": 0}, "on_each_pair's_order": {"agree": 1, "disagree": 0}}, "r²SCAN against r²SCAN+rVV10": {"on_each_member's_sign": {"agree": 2, "disagree": 0}, "on_each_pair's_order": {"agree": 1, "disagree": 0}, "mean_difference": -0.166, "mean_absolute_difference_as_percent_of_the_mean_size": 8.9, "mean_absolute_difference_in_changes_between_members_as_percent_of_their_mean_size": 13.0}, "PBEsol against r²SCAN+rVV10": {"on_each_member's_sign": {"agree": 2, "disagree": 0}, "on_each_pair's_order": {"agree": 1, "disagree": 0}, "mean_difference": -0.36, "mean_absolute_difference_as_percent_of_the_mean_size": 19.3, "mean_absolute_difference_in_changes_between_members_as_percent_of_their_mean_size": 17.6}, "LDA against r²SCAN+rVV10": {"on_each_member's_sign": {"agree": 2, "disagree": 0}, "on_each_pair's_order": {"agree": 1, "disagree": 0}, "mean_difference": -0.346, "mean_absolute_difference_as_percent_of_the_mean_size": 18.6, "mean_absolute_difference_in_changes_between_members_as_percent_of_their_mean_size": 61.6}, "one-shot HSE06 against r²SCAN+rVV10": {"on_each_member's_sign": {"agree": 2, "disagree": 0}, "on_each_pair's_order": {"agree": 1, "disagree": 0}, "mean_difference": -0.164, "mean_absolute_difference_as_percent_of_the_mean_size": 8.8, "mean_absolute_difference_in_changes_between_members_as_percent_of_their_mean_size": 20.5}, "HSE06 against r²SCAN+rVV10": {"on_each_member's_sign": {"agree": 2, "disagree": 0}, "on_each_pair's_order": {"agree": 1, "disagree": 0}, "mean_difference": -0.171, "mean_absolute_difference_as_percent_of_the_mean_size": 9.2, "mean_absolute_difference_in_changes_between_members_as_percent_of_their_mean_size": 19.3}}}, {"quantity": "the film's energy over the compound's usual crystal, against free O2 at 0 K, in meV per cation", "methods_and_checks": ["Single points, in VASP unless another code is named, on r²SCAN+rVV10 structures that the learned potential PET-MAD searched, at 0 K with static nuclei. One-shot HSE06 is HSE06's energy and levels on r²SCAN+rVV10's orbitals, without self-consistency. It hasn't been checked against measurements. A search with twice the effort, from another seed, found a lower form, by over 0.02 J/m², in 3 of 34 films with an ending or moved ions that keep their phase. The largest gain was 0.09 J/m², or 8% of their mean surface energy. The records give the forms so found, but a film with no such start may have missed as much."], "members": [{"member": "n = 1", "note": "A film that we count as having left this phase is 0.05 J/m² lower in r²SCAN+rVV10. The bare film that its change counts from is only metastable, 0.13 J/m² over one that has left the phase, in r²SCAN+rVV10.", "r²SCAN+rVV10": 536.6, "r²SCAN": 504.4, "PBEsol": 462.4, "LDA": 468.3, "one-shot HSE06": 512.5, "HSE06": 510.2}, {"member": "n = 2", "note": "A film that we count as having left this phase is 0.04 J/m² lower in r²SCAN+rVV10. The bare film that its change counts from is only metastable, 0.13 J/m² over one that has left the phase, in r²SCAN+rVV10.", "r²SCAN+rVV10": 647.0, "r²SCAN": 629.0, "PBEsol": 553.3, "LDA": 510.6, "one-shot HSE06": 645.7, "HSE06": 641.8}], "agreement": {"margin": 3.0, "all methods": {"on_each_member's_sign": {"agree": 2, "disagree": 0}, "on_each_pair's_order": {"agree": 1, "disagree": 0}}, "r²SCAN against r²SCAN+rVV10": {"on_each_member's_sign": {"agree": 2, "disagree": 0}, "on_each_pair's_order": {"agree": 1, "disagree": 0}, "mean_difference": -25.1, "mean_absolute_difference_as_percent_of_the_mean_size": 4.2, "mean_absolute_difference_in_changes_between_members_as_percent_of_their_mean_size": 12.9}, "PBEsol against r²SCAN+rVV10": {"on_each_member's_sign": {"agree": 2, "disagree": 0}, "on_each_pair's_order": {"agree": 1, "disagree": 0}, "mean_difference": -84.0, "mean_absolute_difference_as_percent_of_the_mean_size": 14.2, "mean_absolute_difference_in_changes_between_members_as_percent_of_their_mean_size": 17.7}, "LDA against r²SCAN+rVV10": {"on_each_member's_sign": {"agree": 2, "disagree": 0}, "on_each_pair's_order": {"agree": 1, "disagree": 0}, "mean_difference": -102.0, "mean_absolute_difference_as_percent_of_the_mean_size": 17.3, "mean_absolute_difference_in_changes_between_members_as_percent_of_their_mean_size": 61.7}, "one-shot HSE06 against r²SCAN+rVV10": {"on_each_member's_sign": {"agree": 2, "disagree": 0}, "on_each_pair's_order": {"agree": 1, "disagree": 0}, "mean_difference": -12.7, "mean_absolute_difference_as_percent_of_the_mean_size": 2.1, "mean_absolute_difference_in_changes_between_members_as_percent_of_their_mean_size": 20.7}, "HSE06 against r²SCAN+rVV10": {"on_each_member's_sign": {"agree": 2, "disagree": 0}, "on_each_pair's_order": {"agree": 1, "disagree": 0}, "mean_difference": -15.8, "mean_absolute_difference_as_percent_of_the_mean_size": 2.7, "mean_absolute_difference_in_changes_between_members_as_percent_of_their_mean_size": 19.2}}}, {"quantity": "the film's gap, in eV", "methods_and_checks": ["Single points, in VASP unless another code is named, on r²SCAN+rVV10 structures that the learned potential PET-MAD searched, at 0 K with static nuclei. One-shot HSE06 is HSE06's energy and levels on r²SCAN+rVV10's orbitals, without self-consistency. The crystals' ionisation energies in HSE06, one-shot or self-consistent, against 9 from photoemission on oxides and GaN: 7% off on average (our mark is 10%), and 3 are too large in size; the changes between them are 71% off (mark 50%), and 24 of 27 go the right way. This missed our marks. A search with twice the effort, from another seed, found a lower form, by over 0.02 J/m², in 3 of 34 films with an ending or moved ions that keep their phase. The largest gain was 0.09 J/m², or 8% of their mean surface energy. The records give the forms so found, but a film with no such start may have missed as much. One-shot gaps are wider than self-consistent ones by 10% in TiO2, 32% in CeO2, and within 5% of them in our other compounds that had both."], "members": [{"member": "n = 1", "note": "A film that we count as having left this phase is 0.05 J/m² lower in r²SCAN+rVV10. The bare film that its change counts from is only metastable, 0.13 J/m² over one that has left the phase, in r²SCAN+rVV10.", "r²SCAN+rVV10": 4.05, "one-shot HSE06": 5.47, "HSE06": 5.34}, {"member": "n = 2", "note": "A film that we count as having left this phase is 0.04 J/m² lower in r²SCAN+rVV10. The bare film that its change counts from is only metastable, 0.13 J/m² over one that has left the phase, in r²SCAN+rVV10.", "r²SCAN+rVV10": 3.49, "one-shot HSE06": 4.88, "HSE06": 4.69}], "agreement": {"margin": 0.05, "all methods": {"on_each_member's_sign": {"agree": 2, "disagree": 0}, "on_each_pair's_order": {"agree": 1, "disagree": 0}}, "one-shot HSE06 against r²SCAN+rVV10": {"on_each_member's_sign": {"agree": 2, "disagree": 0}, "on_each_pair's_order": {"agree": 1, "disagree": 0}, "mean_difference": 1.4, "mean_absolute_difference_as_percent_of_the_mean_size": 37.3, "mean_absolute_difference_in_changes_between_members_as_percent_of_their_mean_size": 5.4}, "HSE06 against r²SCAN+rVV10": {"on_each_member's_sign": {"agree": 2, "disagree": 0}, "on_each_pair's_order": {"agree": 1, "disagree": 0}, "mean_difference": 1.25, "mean_absolute_difference_as_percent_of_the_mean_size": 33.0, "mean_absolute_difference_in_changes_between_members_as_percent_of_their_mean_size": 16.1}}}, {"quantity": "the crystal's ionisation energy through the film's faces, as their mean, in eV", "methods_and_checks": ["Single points, in VASP unless another code is named, on r²SCAN+rVV10 structures that the learned potential PET-MAD searched, at 0 K with static nuclei. One-shot HSE06 is HSE06's energy and levels on r²SCAN+rVV10's orbitals, without self-consistency. The crystals' ionisation energies in HSE06, one-shot or self-consistent, against 9 from photoemission on oxides and GaN: 7% off on average (our mark is 10%), and 3 are too large in size; the changes between them are 71% off (mark 50%), and 24 of 27 go the right way. This missed our marks. A search with twice the effort, from another seed, found a lower form, by over 0.02 J/m², in 3 of 34 films with an ending or moved ions that keep their phase. The largest gain was 0.09 J/m², or 8% of their mean surface energy. The records give the forms so found, but a film with no such start may have missed as much. One-shot gaps are wider than self-consistent ones by 10% in TiO2, 32% in CeO2, and within 5% of them in our other compounds that had both."], "members": [{"member": "n = 1", "note": "A film that we count as having left this phase is 0.05 J/m² lower in r²SCAN+rVV10. The bare film that its change counts from is only metastable, 0.13 J/m² over one that has left the phase, in r²SCAN+rVV10.", "r²SCAN+rVV10": 8.2, "one-shot HSE06": 8.92, "HSE06": 8.95}, {"member": "n = 2", "note": "A film that we count as having left this phase is 0.04 J/m² lower in r²SCAN+rVV10. The bare film that its change counts from is only metastable, 0.13 J/m² over one that has left the phase, in r²SCAN+rVV10.", "r²SCAN+rVV10": 9.4, "one-shot HSE06": 10.11, "HSE06": 10.24}], "agreement": {"margin": 0.05, "all methods": {"on_each_member's_sign": {"agree": 2, "disagree": 0}, "on_each_pair's_order": {"agree": 1, "disagree": 0}}, "one-shot HSE06 against r²SCAN+rVV10": {"on_each_member's_sign": {"agree": 2, "disagree": 0}, "on_each_pair's_order": {"agree": 1, "disagree": 0}, "mean_difference": 0.715, "mean_absolute_difference_as_percent_of_the_mean_size": 8.1, "mean_absolute_difference_in_changes_between_members_as_percent_of_their_mean_size": 0.8}, "HSE06 against r²SCAN+rVV10": {"on_each_member's_sign": {"agree": 2, "disagree": 0}, "on_each_pair's_order": {"agree": 1, "disagree": 0}, "mean_difference": 0.795, "mean_absolute_difference_as_percent_of_the_mean_size": 9.0, "mean_absolute_difference_in_changes_between_members_as_percent_of_their_mean_size": 7.5}}}, {"quantity": "the energy of the change from the bare film, against free O2 at 0 K, in eV for each (O added as a peroxide)", "methods_and_checks": ["Single points, in VASP unless another code is named, on r²SCAN+rVV10 structures that the learned potential PET-MAD searched, at 0 K with static nuclei. One-shot HSE06 is HSE06's energy and levels on r²SCAN+rVV10's orbitals, without self-consistency. It hasn't been checked against measurements. A search with twice the effort, from another seed, found a lower form, by over 0.02 J/m², in 3 of 34 films with an ending or moved ions that keep their phase. The largest gain was 0.09 J/m², or 8% of their mean surface energy. The records give the forms so found, but a film with no such start may have missed as much."], "members": [{"member": "n = 1", "note": "A film that we count as having left this phase is 0.05 J/m² lower in r²SCAN+rVV10. The bare film that its change counts from is only metastable, 0.13 J/m² over one that has left the phase, in r²SCAN+rVV10.", "r²SCAN+rVV10": -0.072, "r²SCAN": 0.062, "PBEsol": -0.097, "LDA": -0.423, "one-shot HSE06": 0.246, "HSE06": 0.238}, {"member": "n = 2", "note": "A film that we count as having left this phase is 0.04 J/m² lower in r²SCAN+rVV10. The bare film that its change counts from is only metastable, 0.13 J/m² over one that has left the phase, in r²SCAN+rVV10.", "r²SCAN+rVV10": 0.296, "r²SCAN": 0.405, "PBEsol": 0.224, "LDA": -0.085, "one-shot HSE06": 0.522, "HSE06": 0.514}], "agreement": {"margin": 0.03, "all methods": {"on_each_member's_sign": {"agree": 0, "disagree": 2}, "on_each_pair's_order": {"agree": 1, "disagree": 0}}, "r²SCAN against r²SCAN+rVV10": {"on_each_member's_sign": {"agree": 1, "disagree": 1}, "on_each_pair's_order": {"agree": 1, "disagree": 0}, "mean_difference": 0.122, "mean_absolute_difference_as_percent_of_the_mean_size": 66.0, "mean_absolute_difference_in_changes_between_members_as_percent_of_their_mean_size": 6.8}, "PBEsol against r²SCAN+rVV10": {"on_each_member's_sign": {"agree": 2, "disagree": 0}, "on_each_pair's_order": {"agree": 1, "disagree": 0}, "mean_difference": -0.0485, "mean_absolute_difference_as_percent_of_the_mean_size": 26.4, "mean_absolute_difference_in_changes_between_members_as_percent_of_their_mean_size": 12.8}, "LDA against r²SCAN+rVV10": {"on_each_member's_sign": {"agree": 1, "disagree": 1}, "on_each_pair's_order": {"agree": 1, "disagree": 0}, "mean_difference": -0.366, "mean_absolute_difference_as_percent_of_the_mean_size": 198.9, "mean_absolute_difference_in_changes_between_members_as_percent_of_their_mean_size": 8.2}, "one-shot HSE06 against r²SCAN+rVV10": {"on_each_member's_sign": {"agree": 1, "disagree": 1}, "on_each_pair's_order": {"agree": 1, "disagree": 0}, "mean_difference": 0.272, "mean_absolute_difference_as_percent_of_the_mean_size": 147.8, "mean_absolute_difference_in_changes_between_members_as_percent_of_their_mean_size": 25.0}, "HSE06 against r²SCAN+rVV10": {"on_each_member's_sign": {"agree": 1, "disagree": 1}, "on_each_pair's_order": {"agree": 1, "disagree": 0}, "mean_difference": 0.264, "mean_absolute_difference_as_percent_of_the_mean_size": 143.5, "mean_absolute_difference_in_changes_between_members_as_percent_of_their_mean_size": 25.0}}}, {"quantity": "the mean surface stress, in N/m", "methods_and_checks": ["Single points, in VASP unless another code is named, on r²SCAN+rVV10 structures that the learned potential PET-MAD searched, at 0 K with static nuclei. One-shot HSE06 is HSE06's energy and levels on r²SCAN+rVV10's orbitals, without self-consistency. It hasn't been checked against measurements. A search with twice the effort, from another seed, found a lower form, by over 0.02 J/m², in 3 of 34 films with an ending or moved ions that keep their phase. The largest gain was 0.09 J/m², or 8% of their mean surface energy. The records give the forms so found, but a film with no such start may have missed as much."], "members": [{"member": "n = 1", "note": "A film that we count as having left this phase is 0.05 J/m² lower in r²SCAN+rVV10. The bare film that its change counts from is only metastable, 0.13 J/m² over one that has left the phase, in r²SCAN+rVV10.", "r²SCAN+rVV10": 2.33}, {"member": "n = 2", "note": "A film that we count as having left this phase is 0.04 J/m² lower in r²SCAN+rVV10. The bare film that its change counts from is only metastable, 0.13 J/m² over one that has left the phase, in r²SCAN+rVV10.", "r²SCAN+rVV10": -0.89}]}]}